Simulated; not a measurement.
{"formula": "Mg3ZrRh4", "space_group": "P4/mmm", "property": "Bader charges", "method": {"name": "r²SCAN, with Bader's analysis of the density", "program": "our DFT code", "known_error": "In our tests on over 100 crystals, our DFT code's and VASP's mean charges of an element differed by 0.01 e in the median, and by about 0.3 e at most, in perchlorates, where our DFT code's match a calculation with all the electrons."}, "notes": ["A Bader charge is not an oxidation state: in a salt it's usually smaller, and in an alloy it also counts how the atoms share the space.", "Our own script averages the atoms' charges, and gives any maximum of the density on a bond between two like atoms of a non-metal or metalloid to those atoms.", "Electrons between the atoms, as in an electride, count as an atom's unless the density has a maximum there."], "values": {"mean_charges_e": {"Mg": 1.58, "Zr": 1.63, "Rh": -1.59}, "mean_basin_volumes_Å3": {"Mg": 5.2, "Zr": 12.7, "Rh": 23.8}}, "structure": {"cell": {"a": 4.43, "c": 6.283}, "sites": [["Mg", "1a", 0, 0, 0], ["Mg", "1b", 0, 0, 0.5], ["Mg", "1c", 0.5, 0.5, 0], ["Zr", "1d", 0.5, 0.5, 0.5], ["Rh", "4i", 0, 0.5, 0.2479]], "relaxed_in": "r²SCAN", "starting_structure": "a calculated one from the Open Quantum Materials Database"}, "ground_state": {"method": "r²SCAN", "program": "our DFT code", "energy_above_hull_meV_per_atom": 0, "magnetic_order": "none"}, "run_times": {"this_property": ["Our DFT code, r²SCAN single point with Bader charges (8 atoms, 720 k-points): 18 s on 4 vCPUs (AMD EPYC)."]}}